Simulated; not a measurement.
{"formula": "LaY2Cu3", "space_group": "P4/mmm", "property": "orbital make-up of the electronic states", "method": {"name": "r²SCAN, with Löwdin's projections of the states", "program": "our DFT code", "known_error": "In our tests on 61 crystals, our DFT code and VASP agreed within 0.05 eV on a centre and 1 point on a share nine times in ten, but another choice of orbitals often changes a share by 10 to 60% of itself, and typically moves a centre by 0.1 eV, or by 0.3 for an early metal's d and 0.7 for a metal's p."}, "notes": ["Our DFT code projects the states on free atoms' orbitals, made orthogonal by Löwdin's method, and our own script averages over energy, so counts and shares are approximate.", "A shell's centre is the mean energy of the middle 80% of its filled states, over all its element's atoms, and its marks are the means around their 10% and 90% points. Its count includes its share of the bonds, so a formally empty shell has one too.", "Energies are from the Fermi level, and states are counted down to −12 eV, or −17 for La 5d and Y 4d. A shell may have gaps between its marks, so its centre is a mean and needn't be a level. Weight in a distant band can pull a mark far out, and the centre too.", "Densities of states are of both spins, and are converged to about 5%, except beside narrow peaks and in dips. Those at the Fermi level are averaged over about 0.1 eV, so beside a steep edge they take in its tail.", "The rest of the states lies in shells that aren't named, such as most elements' outer s, or in no orbital, as between the atoms. Most metals' empty p shells aren't projected on, so their neighbours' counts and shares take in part of that weight.", "The d shells of La and Y are wide enough to take in part of the neighbours' states, so their weight in the filled states and at the Fermi level can be too high.", "The f shell of La is empty in the free atom, so its count is mixed in from other states, and its weight in the filled states and at the Fermi level depends much on the projection."], "values": {"filled_shells": {"La 5d": {"electrons_per_atom": 2.5, "centre_eV": -1.83, "lower_mark_eV": -4.0, "upper_mark_eV": -0.2}, "La 4f": {"electrons_per_atom": 0.2, "centre_eV": -1.4, "lower_mark_eV": -3.4, "upper_mark_eV": -0.1}, "Y 4d": {"electrons_per_atom": 2.2, "centre_eV": -1.99, "lower_mark_eV": -4.0, "upper_mark_eV": -0.3}, "Cu 3d": {"electrons_per_atom": 9.7, "centre_eV": -3.12, "lower_mark_eV": -3.5, "upper_mark_eV": -2.7}}, "states_at_the_fermi_level_per_eV_per_atom": 0.67, "mean_states_per_eV_per_atom_in_ranges_from_the_fermi_level": {"−1.5 to 0 eV": 0.61, "−0.3 to 0 eV": 0.73, "0 to 0.3 eV": 0.68, "0 to 1.5 eV": 0.81}, "shares_at_the_fermi_level_percent": {"Y 4d": 36, "La 5d": 31, "Cu 3d": 8, "La 4f": 3, "the rest": 22}, "states_at_the_fermi_level_per_eV_per_atom_of_its_element": {"La 5d": 1.24, "La 4f": 0.12, "Y 4d": 0.73, "Cu 3d": 0.11}}, "structure": {"cell": {"a": 3.514, "c": 10.613}, "sites": [["La", "1a", 0, 0, 0], ["Y", "2g", 0, 0, 0.3387], ["Cu", "1d", 0.5, 0.5, 0.5], ["Cu", "2h", 0.5, 0.5, 0.188]], "relaxed_in": "r²SCAN", "starting_structure": "a calculated one from the Alexandria database"}, "ground_state": {"method": "r²SCAN", "program": "our DFT code", "energy_above_hull_meV_per_atom": 35, "magnetic_order": "none"}, "notes_on_the_results": {"notes": ["Within 1.5 eV of the Fermi level the density of states, per eV and atom and averaged over about 0.1 eV, is highest (1.39) at +0.75 eV. It stays above half of that from +0.28 to +0.93 eV. Within 1.5 eV of the Fermi level it is lowest (0.25) at +1.15 eV."]}, "run_times": {"this_property": ["Our DFT code, r²SCAN single point with density of states (6 atoms, 400 k-points, 2,527-point k-mesh for the density of states): 37 s on 4 vCPUs (AMD EPYC)."]}}